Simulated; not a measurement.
{"formula": "BaMoO4", "space_group": "I4_1/a", "property": "the electronic and static permittivities, Born charges and optical vibrations at Γ", "method": {"name": "a repeat of the dielectric response, starting from the crystal as relaxed in r²SCAN", "program": "VASP 6.6.1", "run_in": "r²SCAN", "the_first_calculation_was_run_in": "r²SCAN", "as_run": ["VASP calculated the response to a field from finite fields, and the vibrations at Γ from displacements in r²SCAN, for the crystal as our DFT code relaxed it."], "by_quantity": ["birefringence: r²SCAN, of the electrons alone, at long wavelengths; in size", "refractive index: r²SCAN, of the electrons alone, at long wavelengths"], "the_first_calculation_in_general": "Perturbation theory gives the electronic permittivity and, except in most magnets, the Born charges. Where it can't take the ground state's functional, another stands in. Harmonic vibrations give the ions' part. Against measurements, r²SCAN's electronic permittivity was typically 5% off (HSE06's 2%), at worst 31% high or 66% low, and the top frequency 3%. Across 120 crystals, r²SCAN's static permittivity was typically 4% off below 20, and 21% above. Our DFT code gives the electrons' response and force constants. A repeat uses VASP. Our own scripts take slopes where runs give only forces or Berry phases, impose symmetry and sum rules, find the modes, and apply Gonze and Lee's formulas.", "caveats": ["VASP's response to a field is on a fixed k-mesh, and unlike our DFT code's has no test of its own error."]}, "notes": ["VASP calculated the response to a field from finite fields, and the vibrations at Γ from displacements in r²SCAN, for the crystal as our DFT code relaxed it.", "VASP's response to a field is on a fixed k-mesh, and unlike our DFT code's has no test of its own error. We set its finite fields up to 2.5 times as strong as those from which VASP warns of tunnelling."], "values": {"electronic_permittivity": 3.37, "static_permittivity": 9.4, "refractive_index": 1.836, "birefringence": 0.007, "lowest_optical_vibration_at_Γ_in_cm⁻¹": 77, "highest_vibration_at_Γ_without_the_longitudinal_shift_in_cm⁻¹": 908, "highest_vibration_at_Γ_with_the_longitudinal_shift_in_cm⁻¹": 914}, "structure": {"origin_choice": 2, "cell": {"a": 5.615, "c": 12.761}, "sites": [["Ba", "4a", 0, 0.25, 0.125], ["Mo", "4b", 0, 0.25, 0.625], ["O", "16f", 0.1209, 0.0177, 0.7025]], "relaxed_in": "r²SCAN", "starting_structure": "a measured one from the Crystallography Open Database"}, "notes_on_the_results": {"notes": ["Electronic permittivity ε∞, with the ions held: 3.38 in the plane of a and b and 3.36 along c, with a mean of 3.37. Well below the gap and above the vibrations, the mean gives a refractive index of 1.836, and the birefringence is 0.007, with the lower index for a field along c.", "Born charges in e, as means over directions: Ba +3.04, Mo +4.04, O −1.77 (principal values −3.32, −1.13 and −0.86).", "Static permittivity, with the ions free and the cell held: 10.2 in the plane of a and b and 7.96 along c, with a mean of 9.44. Of the 6.07 that the ions add to the mean, 2.60 comes from the vibration at 98 cm⁻¹ (kinetic energy 67% O and 26% Ba), 1.17 from that at 142 cm⁻¹ (52% O, 28% Ba and 20% Mo) and 1.03 from that at 126 cm⁻¹ (53% Ba, 32% Mo and 15% O). The polar vibrations' mean frequency, weighted by what each adds and taken over inverse squares, is 123 cm⁻¹.", "Optical vibrations at Γ, without the longitudinal shift, run from 77 to 908 cm⁻¹, and number 33. The lowest one's kinetic energy is 53% Mo, 25% Ba and 22% O, and the highest one's 100% O. With the field that a long polar wave brings, the highest frequency in any direction is 914 cm⁻¹, and that vibration's kinetic energy is 79% O and 21% Mo."]}, "run_times": {"this_calculation": ["VASP, r²SCAN finite-field permittivity and Born charges with their ground state (12 atoms, 4×4×4 k-mesh): 40 min on 16 vCPUs (AMD EPYC).", "VASP, r²SCAN forces in one displaced cell for Γ phonons, 10 runs (12 atoms, 4×4×4 k-mesh): 1.9 to 4.1 min each on 16 vCPUs, summing to 25 min.", "Together these used 17 vCPU-hours."]}}